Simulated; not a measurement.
{"formula": "Pt7Ge2B2", "space_group": "Cmmm", "property": "optical response and colour of a metal", "method": {"name": "r²SCAN", "program": "dft", "known_error": "In our tests on 21 metals, its reflectance near 633 nm missed the measured one by 4 percentage points in the median, but by 19 to 28 in copper, TiN and AuAl₂, and in an earlier test by 38 in VN."}, "notes": ["The spectrum is that of independent particles, without local fields or spin–orbit coupling. The free electrons' damping isn't calculated, but taken as 0.1 eV. The transitions between bands are smeared by 0.1 eV, and their lifetimes, which would smooth peaks and dips, are left out.", "A reflectance is a flat surface's at normal incidence, and the colour is that of its mirror reflection in daylight. They and ε are means over polarisations. The film is free-standing and has that mean ε, and the sunlight is AM1.5G. The sphere is far smaller than the wavelength, and a value for a range is a mean over photon energy.", "The lowest plasmon is taken as the first energy at which ε₁ rises through zero with an ε₂ under 2, or under 5 if that zero is sharp. The strongest peak of energy loss can lie far higher. Over 8 eV ε₁ often grazes zero, so the plasmon can be many eV wide, and another zero could have counted. Its energy hasn't been tested against measurement."], "values": {"unscreened_plasma_energy_of_free_electrons_eV": 4.92, "least_unscreened_plasma_energy_over_polarisations_eV": 4.48, "polarisation_of_plasmon_and_onset": "along a", "lowest_plasmon_eV": 16.82, "interband_onset_eV": null, "reflectance_percent": {"450 nm": 54, "550 nm": 58, "633 nm": 58, "650 nm": 58}, "permittivity_at_633_nm": {"ε1": -0.48, "ε2": 25}, "interband_ε2": {"0.5 eV": 44, "0.75 eV": 38, "1 eV": 38, "1.25 eV": 38, "1.5 eV": 30, "2 eV": 25, "3 eV": 15, "5 eV": 8.7}, "plasmonic_quality_−ε1/ε2_at_633_nm": 0.02, "colour_CIELAB": {"L*": 80, "a*": 0, "b*": 3, "C*": 3}, "sunlight_absorbed_by_an_opaque_piece_percent": 39, "daylight_through_a_10_nm_film_percent": 19, "width_of_hyperbolic_range_eV": 0.0, "absorption_of_a_small_sphere_in_water_um2_per_um3": {"400 to 700 nm": 14, "700 to 1350 nm": 4.3}, "mean_interband_ε2_from_800_to_2500_nm": 37}, "structure": {"cell": {"a": 7.377, "b": 7.98, "c": 5.459}, "sites": [["Pt", "2a", 0, 0, 0], ["Pt", "4l", 0, 0.5, 0.2512], ["Pt", "8m", 0.25, 0.25, 0.2414], ["Ge", "4h", 0.1753, 0, 0.5], ["B", "4i", 0, 0.2867, 0]], "relaxed_in": "r²SCAN", "starting_structure": "a calculated one from the Alexandria database"}, "ground_state": {"method": "r²SCAN", "program": "dft", "energy_above_hull_meV_per_atom": 75, "magnetic_order": "none"}, "notes_on_the_results": {"notes": ["The free electrons' plasma energy is 4.92 eV (5.3 along a, 4.5 along b and 5.0 along c). The plasmon is given for light polarised along a, where the crystal conducts best. That polarisation's ε₁ first rises through zero at 5.22 eV, but with an ε₂ of 6.8 that is too damped to count as a plasmon. The lowest zero that is sharp, or has little loss, is the plasmon at 16.82 eV.", "Up to 8 eV, the mean ε₂ of the transitions between bands has a local peak of 45 at 0.6 eV. For light polarised along a, the ε₂ of the transitions between bands is already over 1 at 0.3 eV, the lowest energy that is looked at, so no onset is given. A clear window, in which it stays under 1 just above the plasmon, is looked for only where the plasmon lies under 5 eV.", "At 633 nm, by axis, ε is −5.1 + 25i along a, 0.76 + 30i along b and 2.9 + 22i along c. Depending on the polarisation, it reflects 61% along a, 60% along b and 53% along c, a contrast of 8 points.", "The absorption of a small sphere of it in water has no strong, clear peak between 0.5 and 5 eV, but rises to 56 μm² per μm³ by 5 eV. The sphere's plasmon needs ε₁ near −3.5 and a small ε₂.", "From 0.67 eV to 2.18 eV, ε₁ is negative for one polarisation and positive for another, and that is the widest of several such stretches. But to count as hyperbolic it has to be larger in size than ε₂ in both, and no such range is 0.05 eV wide. Within that stretch it comes nearest at 0.84 eV, where ε is −22 + 45i along a, 16 + 32i along b and −9.8 + 38i along c."]}, "run_times": {"this_property": ["r²SCAN single point with independent-particle optics (11 atoms, 360 k-points, 180-point k-mesh for the optics, 166 bands, k·p interpolation between the k-points): 2.0 min on 4 vCPUs (AMD EPYC)."]}}